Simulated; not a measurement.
{"material": "amorphous Ti₅₀Nb₃₂La₁₈ oxide", "nominal_atomic_percent": {"La": 5.86, "Nb": 10.42, "O": 67.43, "Ti": 16.29}, "how_its_cells_were_made": "The learned potential PET-MAD-S 1.6 cooled 6 melts of about 98 atoms (starting temperature 3200 to 3900 K) at 71 to 260 K/ps, with its pressure corrected to DFT's, to 45% of their starting temperature, and then to 300 K in a few ps. VASP, in r²SCAN+rVV10 without spin, then relaxed each glass's atoms and volume at 0 K. Springs kept the hot anions from pairing. So fast a quench leaves more disorder than a real glass has, and the composition may really crystallise or unmix.", "cell": "Number 1 of 6. One cell's values scatter about the glass's.", "atoms_in_the_cell": {"La": 6, "Nb": 10, "O": 66, "Ti": 16}, "structure": {"method": "A learned potential's quench, last relaxed in r²SCAN+rVV10 by our DFT code.", "cubic_cell_side_angstrom": 10.638, "positions_angstrom": {"La": [[1.82, 4.42, 5.22], [8.08, 10.42, 8.06], [9.07, 6.6, 3.26], [8.6, 10.56, 4.05], [3.44, 7.56, 3.62], [5.02, 2.4, 5.68]], "Nb": [[5.43, 2.35, 10.3], [6.03, 5.82, 5.75], [0.98, 4.71, 1.16], [2.46, 2.8, 9.08], [10.16, 4.15, 8.94], [5.47, 9.5, 5.78], [8.0, 8.67, 0.97], [0.69, 8.53, 5.32], [3.51, 10.28, 8.31], [7.7, 4.88, 0.17]], "O": [[9.99, 4.73, 4.6], [0.49, 6.2, 2.08], [7.43, 2.95, 1.05], [10.59, 5.79, 7.97], [2.84, 5.04, 1.28], [9.09, 3.71, 7.06], [3.44, 3.95, 3.63], [3.94, 4.3, 9.5], [6.69, 1.09, 9.87], [4.15, 5.35, 5.84], [4.76, 1.41, 1.15], [9.64, 8.43, 4.67], [5.1, 3.92, 1.15], [10.28, 0.12, 8.29], [4.62, 0.31, 6.82], [8.67, 10.19, 10.52], [7.93, 6.4, 6.12], [9.9, 8.76, 1.89], [6.24, 8.66, 0.03], [6.3, 4.14, 6.77], [0.72, 7.84, 10.03], [7.33, 0.44, 1.95], [9.76, 4.55, 0.23], [5.44, 2.43, 3.23], [2.34, 8.9, 7.84], [5.99, 0.26, 4.41], [2.48, 6.27, 7.94], [8.14, 2.61, 3.95], [0.46, 0.72, 3.45], [7.31, 9.52, 5.98], [7.66, 5.09, 2.09], [5.53, 6.27, 7.76], [2.87, 1.68, 5.27], [6.91, 1.74, 7.21], [6.39, 4.86, 4.2], [2.83, 1.29, 2.72], [1.62, 6.9, 5.26], [7.78, 7.89, 8.53], [1.29, 4.46, 9.77], [4.2, 7.16, 9.93], [1.14, 10.35, 5.89], [3.04, 3.62, 7.3], [5.27, 8.92, 7.85], [0.5, 2.64, 5.64], [8.39, 5.27, 8.87], [6.55, 3.74, 9.5], [2.15, 0.97, 8.17], [5.43, 7.64, 5.18], [8.82, 2.56, 9.36], [0.61, 2.71, 8.25], [6.29, 6.01, 10.38], [2.43, 2.47, 0.32], [8.49, 6.93, 0.6], [9.95, 1.72, 1.15], [2.63, 8.15, 1.41], [1.5, 8.99, 3.68], [10.34, 8.05, 7.22], [1.04, 3.35, 2.4], [3.71, 9.65, 4.75], [4.81, 6.85, 1.79], [7.52, 8.49, 2.74], [3.84, 9.9, 10.08], [4.24, 1.76, 8.97], [1.21, 10.45, 0.81], [4.8, 9.51, 2.24], [9.3, 1.01, 6.05]], "Ti": [[9.47, 3.17, 5.31], [1.15, 7.49, 8.35], [3.89, 5.26, 7.86], [5.91, 7.61, 9.02], [8.88, 6.75, 7.62], [4.47, 5.66, 0.5], [4.3, 8.59, 0.71], [2.31, 0.35, 4.32], [5.62, 0.48, 2.55], [6.96, 3.47, 2.89], [7.47, 3.23, 7.91], [0.88, 8.74, 1.06], [8.43, 1.39, 0.32], [0.31, 1.04, 7.01], [1.0, 1.33, 1.87], [3.62, 3.04, 2.15]]}}, "density": {"method": "The volume that VASP's r²SCAN+rVV10 gave after the learned potential's quench.", "known_error": "It was 4% from the measured density (root mean square) in 45 oxide glasses and dense films.", "g_per_cm3": 4.94}, "thermal_conductivity": {"method": "Calculated by the harmonic theory of Allen and Feldman, in r²SCAN+rVV10 without spin, by our plane-wave PAW DFT code. That relaxed the cell's atoms again at its volume, to 0.003 eV/Å, and found its force constants by perturbation theory, at 500 eV and Γ. They were interpolated to 4×4×4 wavevectors, with the long-ranged forces of the Born charges. A mode's diffusivity sums its couplings to the others by the heat flux, and we gave that sum's delta function a Gaussian's standard deviation of 1.2 meV, which is four spacings of the lower half of the modes. The modes have Bose–Einstein statistics, and the structure is frozen at every temperature. Anharmonicity, the long free paths of sound waves, any electrons' heat and a film's interfaces are left out.", "known_error": "It usually reads low, and it failed its check on films. For about 55 bulk oxide glasses at room temperature, it gave a median 0.8 of the measured value, and 0.65 to 1.1 for eight in ten. About a quarter of those were measured as diffusivities, which we multiplied by our own heat capacities. For 19 oxide and nitride films the median was 0.8 too, but that range was 0.5 to 1.6, and it predicted the changes between one laboratory's films no better than assuming none. In–Zn and In–Ga–Zn oxides read 0.45 to 0.75, and no oxide of Hf or Zr could be checked. Other temperatures are nearly unchecked, and the cold values can be much lower still, as Si₃N₄'s was at 100 K.", "cautions": ["Some of these results are doubtful; see the notes after them."], "at_300_k_w_per_m_k": 0.985, "along_x_y_and_z_at_300_k_w_per_m_k": [1.04, 1.0, 0.916], "by_temperature_w_per_m_k": {"100 K": 0.476, "150 K": 0.672, "200 K": 0.812, "250 K": 0.913, "300 K": 0.985, "400 K": 1.08, "500 K": 1.13, "600 K": 1.16}, "notes_on_the_results": {"cautions": ["In this cell, some interpolated modes away from Γ are imaginary, and are left out."]}}, "dielectric_response": {"method": "Perturbation theory in r²SCAN+rVV10 by our DFT code, on a shifted 2×2×2 mesh, with the ions' part from the harmonic modes at Γ. One soft mode can dominate that part in a cell.", "known_error": "These weren't themselves checked against measurements. In 356 oxide cells both constants were a median 2% above those of a method in VASP, whose static constant erred by about 25% against measured oxides. That one was 1.6 to 1.8 times too high for five of nine films with much La or Zr, and only 0.4 to 0.6 of the four highest measured constants, those of Nb₂O₅, SrTa₂O₆, LaLuO₃ and a bismuth borate.", "electronic_dielectric_constant": 5.22, "static_dielectric_constant": 30.8, "mean_born_charges_e": {"La": 4.58, "Nb": 6.17, "O": -2.6, "Ti": 5.15}}, "notes_on_the_results": {"remarks": ["1 of the 6 melts showed Bragg peaks at first, and ended amorphous only when cooled again, faster."]}, "run_times": ["r²SCAN+rVV10 relaxation, perturbation theory with a field and Allen–Feldman sums in our DFT code (98 atoms): 564 s on 16 vCPUs (AMD EPYC)."]}